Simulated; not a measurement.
{"formula": "La2W2Si2C", "space_group": "C2/m", "property": "surface energy and work function", "of": {"face": "(2 0 -1)", "termination": "half a plane of C, with La at 0.82 Å beneath it as cut"}, "method": {"name": "r²SCAN on a slab", "program": "dft", "known_error": "In our r²SCAN tests, work functions were 0.2 eV too low on average and up to 0.7 (37 faces of 16 crystals), and five elements' mean surface energies within 21% of measurement; compounds' are untested."}, "notes": ["The surface stress is rough: in our test on one face of a metal, it went from 0.8 to 1.9 N/m with the mesh and the thickness.", "The cut leaves half of one plane on each side, and a face that ends in a whole plane can have very different values.", "The slab is bare and stoichiometric. A learned potential (PET-OMat) chose its cut and starting positions, from which r²SCAN relaxed it. A reconstruction may have been missed, and no other thickness was tried.", "The values leave out spin–orbit coupling."], "values": {"surface_energy_J_per_m2": 1.72, "work_function_eV": 2.52, "tensile_surface_stress_averaged_over_directions_N_per_m": 0.4, "outer_atoms_move_out_from_slab_middle_A": {"C": -0.46}}, "structure": {"cell": {"a": 11.303, "b": 3.997, "c": 7.497, "beta": 126.32}, "sites": [["La", "4i", 0.4217, 0, 0.6953], ["W", "4i", 0.2053, 0, 0.0752], ["Si", "4i", 0.1382, 0, 0.6827], ["C", "2a", 0, 0, 0]], "relaxed_in": "r²SCAN", "starting_structure": "a calculated one from the Alexandria database", "slab": {"atoms": 42, "thickness_A": 16.6, "surface_cell": {"a": 6.48, "b": 7.99, "gamma": 108.0}}}, "ground_state": {"method": "r²SCAN", "program": "dft", "energy_above_hull_meV_per_atom": 12, "magnetic_order": "none"}, "notes_on_the_results": {"notes": ["The cut breaks 16.2 La–W (3.46 Å), 12.2 La–La (3.76 to 3.80 Å), 8.1 La–C (2.76 Å), 8.1 La–Si (3.15 Å) and 4.1 W–C (2.04 Å) bonds per nm², for the two new faces together.", "Another cut of this face gives 1.77 J/m², as the mean of its two sides."]}, "run_times": {"this_property": ["The learned potential PET-OMat, first guess at the structure, which DFT may not use (7 atoms): 7 s on 4 vCPUs (AMD EPYC).", "The learned potential PET-OMat, screening and relaxations of candidate slabs, 3 runs (at most 112 atoms): from 40 s (1 face) to 1.8 min (14 faces) on 16 vCPUs, summing to 3.2 min.", "r²SCAN relaxation in a fixed cell, 6 runs (cell with vacuum): from 33 s (21 atoms, 50 k-points, 7 steps) to 2.1 min (42 atoms, 25 k-points, 6 steps) on 16 vCPUs, summing to 8.2 min.", "r²SCAN single point, 12 runs: from 29 s (14 atoms, 840 k-points) to 1.9 min (42 atoms, 63 k-points, cell with vacuum) on 16 vCPUs, summing to 13 min.", "Together these used 6.4 vCPU-hours.", "These runs were for 6 cuts of its faces together."]}}